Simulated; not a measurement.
{"formula": "K6Fe2O5", "space_group": "Cm", "property": "spontaneous polarisation and its reversal", "method": {"name": "r²SCAN+U (U = 2.5 eV on Fe), by the Berry phase along a path from a relaxed non-polar structure, at 0 K", "program": "The DFT code, with our own scripts for that structure, the path, the branch and the barrier", "known_error": "In our tests on 22 ferroelectric phases, the polarisation at 0 K was typically 28% from the one measured at finite temperature and usually too high, by half or more in all five with barriers under 5 meV per atom. At worst it was 6.6 times the measured one in SrBi₂Ta₂O₉ and 3.5 times in Sn₂P₂S₆, or 1.9 and 2.3 times other published values, which we took up only after seeing those misses. No measurement tests the barrier or the field."}, "notes": ["The polarisation is the change from the reference, a non-polar structure halfway to the reversed crystal, on the one branch that the Berry phase follows over 6 points of a path from there to the crystal, which are interpolated and not relaxed. It is the charge that this route carries, and one that moves other atoms, or turns whole molecules, can give another size or the opposite sign.", "The components add as vectors along the cell's oblique axes, and so aren't projections.", "The reference was relaxed with its symmetry held, and is given with its own axes, origin and order of sites.", "The shifts of the crystal's sites run from the reference to the crystal, and are measured from the mean of the O atoms.", "The reference is the top of the path. Another route could be easier.", "The ideal field comes from the path's steepest slope of the energy against the polarisation, with the whole crystal turning over at once. Real crystals switch at far lower fields, by moving the walls between domains, if they don't break down first.", "References were sought only in the cell of the crystal's magnetic order. An antipolar order that needs a larger cell wasn't tried, and could lie far lower, even below the crystal.", "The remaining notes are on the crystal's structure and ground state.", "In our tests on oxides, the gap in r²SCAN with a U missed measured ones by 0.5 eV on average, and was about as often too wide as too narrow.", "r²SCAN+U can choose the wrong magnetic order, or give one to a crystal that really has none."], "caution": "Some of these results are doubtful; see the notes after them.", "structure": {"cell": {"a": 6.878, "b": 11.4, "c": 6.635, "beta": 92.78}, "sites": [["K", "2a", 0, 0, 0], ["K", "2a", 0.2858, 0, 0.6591], ["K", "4b", 0.1375, 0.2903, 0.8235], ["K", "4b", 0.1408, 0.2587, 0.3307], ["Fe", "2a", 0.43, 0, 0.1606], ["Fe", "2a", 0.8309, 0, 0.5238], ["O", "2a", 0.5731, 0, 0.4115], ["O", "4b", 0.3378, 0.1401, 0.0484], ["O", "4b", 0.4466, 0.3593, 0.6016]], "relaxed_in": "r²SCAN+U (U = 2.5 eV on Fe)", "starting_structure": "a calculated one from the Materials Project"}, "values": {"spontaneous_polarisation_μC_per_cm2": 2.2, "switching_barrier_upper_bound_meV_per_atom": 2.4, "polar_well_depth_upper_bound_meV_per_atom": 2.4, "ideal_switching_field_upper_bound_MV_per_cm": 14.8, "its_components_along_the_axes_μC_per_cm2": {"a": 1.5, "c": -1.6}, "quanta_between_branches_μC_per_cm2": {"a": 42.4, "c": 40.9}, "shifts_along_the_polarisation_Å": {"K1": 0.27, "K2": -0.01, "K3": 0.14, "K4": 0.12, "Fe1": 0.0, "Fe2": 0.02, "O1": -0.61, "O2": 0.17, "O3": 0.13}, "reference_band_gap_eV": 2.26, "reference_energy_above_the_crystal_meV_per_atom": 2.4, "reference_structure": {"space_group": "C2/m", "cell": {"a": 6.731, "b": 11.591, "c": 6.65, "beta": 91}, "sites": [["K", "4g", 0, 0.2372, 0], ["K", "4h", 0, 0.2162, 0.5], ["K", "4i", 0.343, 0, 0.3152], ["Fe", "4i", 0.2064, 0, 0.8101], ["O", "2a", 0, 0, 0], ["O", "8j", 0.1893, 0.3611, 0.2783]]}}, "ground_state": {"method": "r²SCAN+U", "program": "dft", "energy_above_hull_meV_per_atom": 5, "magnetic_order": "antiferromagnetic"}, "notes_on_the_results": {"notes": ["The path has a gap at every point that was calculated.", "The search went on to far references, which take a large shear, or a shift of over 1.2 Å for some atom or 0.56 Å as a root mean square. Their paths' values are printed only for comparison, since a real crystal may well not switch by so long a route.", "A far one, in space group P-1, lies 233 meV per atom above the crystal. Its unrelaxed path's barrier is 289 meV per atom, and it carries 2.2 μC/cm².", "A far one, in space group P-1, lies 233 meV per atom above the crystal. Its unrelaxed path's barrier is 298 meV per atom, and it carries 2.2 μC/cm².", "The remaining notes are on the crystal's structure and ground state.", "The lowest calculated mixture of competing phases rests on the fitted energy of Fe, with which that metal's compounds are usually off by 0.1 eV for each of its atoms, and seldom by over 0.3. Alloys and other metal-rich compounds of Fe are left out in r²SCAN+U, and one of them might lower the mixture."]}, "run_times": {"this_property": ["r²SCAN+U relaxation, 5 runs (26 atoms, spin-polarised): from 31 s (18 k-points, 6 steps) to 4.2 min (18 k-points, 14 steps) on 16 vCPUs (Intel Xeon), summing to 12 min.", "r²SCAN+U single point, 3 runs (26 atoms, spin-polarised): from 38 s (72 k-points) to 4.6 min (80 k-points) on 16 vCPUs (Intel Xeon), summing to 8.9 min.", "r²SCAN+U single point with band energies, 6 runs (26 atoms, spin-polarised): from 31 s (72 k-points, bands at 5 k-points) to 6.5 min (80 k-points, bands at 142 k-points) on 16 vCPUs (Intel Xeon), summing to 23 min.", "r²SCAN+U single point with Berry-phase polarisation, 26 runs (26 atoms, 48 k-points, spin-polarised): 21 s to 4.9 min each on 16 vCPUs, summing to 42 min.", "The learned potential PET-OMat, screening of polarisation-switching paths (26 atoms, 2 paths): 29 s on 4 vCPUs (AMD EPYC).", "Together these used 23 vCPU-hours."]}}